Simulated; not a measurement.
{"material": "amorphous SiO₂/largely crystalline HfO₂ with an oxide layer of 75% Ta and 25% Mg", "family": "dipole layers between amorphous silica and largely crystalline hafnia", "design": {"dopant": "Mg", "codopant": "Ta", "share": 75}, "added_cations_1e14_per_cm2": {"Mg": 1.81, "Ta": 5.44}, "method": "Learned potentials made this structure. NEP89 quenched the two films, and PET-MAD relaxed them, and then, with every mass set to 25 u, melted the middle of the stack at 5000 K, held it at 3200 K for 4.5 ps, cooled it to 1400 K in 9 ps and then to 100 K, and relaxed it. r²SCAN at 500 eV (PAW, Γ point, dipole correction) then relaxed it for up to 12 steps, towards 0.12 eV/Å. Atoms tagged 0 stayed where the potentials put them, and those tagged 2 moved as one body. The undoped stacks' and crystalline oxides' values were calculated beforehand in the DFT code, with the same PAW files. A threshold shift is the vacuum step of a blank, which is the same stack with a layer of HfO₂, less this stack's.", "check_against_measurements": "This method missed its check: for six elements, differences between mean shifts were 0.32 V off, where 0.25 was allowed and predicting no change gives 0.44. That supports a large change's direction, and not its size. The other quantities are unchecked.", "limits": "There is no silicon channel, gate metal or fixed charge, and the layer was put at the interface by hand. The potentials have no explicit long-range electrostatics. PET-MAD's energies favour large dipoles more than r²SCAN's do, so it probably exaggerates differences between layers. The slab's free faces can set its gap. The melt's height is fixed by an assumed volume for each oxide, which the added thickness mostly repeats.", "note": "This is one small glass. Its step scatters from glass to glass by 0.6 to 1.2 V, depending on the layer, so only the mean of many is a prediction. A state's shares are as the DFT code divides it among the atoms, and another division would give other shares.", "zero_of_the_shifts": "The blank only adds HfO₂ to HfO₂, which should shift nothing, yet its vacuum step lies 0.26 ± 0.05 V from that of the stack with no layer, for an unknown cause. So the zero of these shifts is unsure by about that much, and those from the blank were mostly more negative than the measured ones. This layer's mean shift is negative from the blank and positive from the stack with no layer, so the calculation doesn't show which way it moves a threshold.", "threshold_shift_of_all_cells_V": {"mean": -0.148, "standard_error": 0.067, "cells": 127, "mean_from_the_stack_with_no_layer": 0.116}, "r2SCAN": {"vacuum_step_hafnia_less_silica_eV": -0.244, "slab_gap_eV": 3.299, "highest_filled_state_shares": {"O": 0.95, "Si": 0.0, "Hf": 0.05, "Ta": 0.0, "Mg": 0.0}, "lowest_empty_state_shares": {"O": 0.35, "Si": 0.02, "Hf": 0.02, "Ta": 0.61, "Mg": 0.0}, "threshold_shift_V": -1.436, "largest_force_left_eV_per_angstrom": 0.097, "dopants": {"Mg": {"effective_coordination_number": 3.88, "oxygen_bond_angstrom": 1.983, "share_of_its_oxygens_on_Si": 0.57, "share_of_its_oxygens_on_Hf": 0.29}, "Ta": {"effective_coordination_number": 4.68, "oxygen_bond_angstrom": 1.924, "share_of_its_oxygens_on_Si": 0.27, "share_of_its_oxygens_on_Hf": 0.58}}, "Si_O_Si_bridges": 43, "oxygens_on_one_Si": 10, "O_O_bonds": 0}, "structure_from_the_learned_potentials": {"cell_angstrom": [10.5, 10.5, 30.0], "elements": "O O Si O O Si O Si Si O O O Si O O O O O O O O O O Si O O O O O Si Si O Si Si O O O O Si O O O O Si Si O Si Si Si O O Si Si O Si O O O Si O O O Si O Si O O Si O O O Si O O Hf O O O Hf O Hf O O O O O O Hf O O Hf O O O O O Hf O Hf O Hf O Hf O Hf Hf O Hf Hf Hf O Hf O O Hf O O Hf O Hf O Hf O O O O O O O O Hf Hf O Hf O O O O Hf O Hf O O O Ta Ta Ta O O O Mg O O O O O O Mg O Ta O Ta O O O Ta O O O", "tags": "1011100100000111101111000110011001011110001000101000001011010010000110101212212112111221121111211222112222122221212121221122122111121112222112121111111111111111111111111", "positions_angstrom": [[5.137, 5.71, 12.167], [4.267, 9.809, 9.062], [3.375, 0.68, 12.087], [10.27, 4.334, 11.352], [8.841, 2.31, 13.934], [1.011, 0.326, 7.015], [6.202, 9.382, 7.142], [6.393, 10.106, 12.13], [4.406, 6.244, 7.484], [1.91, 1.123, 5.914], [3.037, 5.492, 7.874], [6.726, 3.792, 5.454], [10.164, 8.204, 6.902], [1.054, 6.339, 10.365], [6.917, 10.238, 13.658], [2.443, 10.046, 12.793], [9.697, 1.253, 11.612], [7.624, 4.59, 7.872], [2.097, 8.904, 10.48], [5.252, 7.576, 14.108], [3.243, 2.079, 12.831], [2.852, 0.881, 10.559], [8.337, 10.475, 8.132], [10.288, 6.881, 9.444], [7.386, 8.302, 9.181], [1.848, 3.96, 9.625], [6.694, 8.553, 11.617], [5.408, 3.419, 7.736], [9.9, 5.67, 8.438], [2.105, 8.622, 12.083], [4.294, 6.663, 13.165], [10.489, 1.35, 7.72], [3.357, 1.663, 6.44], [1.277, 4.784, 10.89], [8.288, 2.269, 6.801], [0.656, 2.519, 13.242], [2.168, 4.415, 12.236], [8.925, 7.965, 13.951], [8.026, 8.242, 10.685], [9.252, 4.658, 5.95], [2.946, 2.609, 7.721], [0.332, 9.541, 6.289], [3.186, 7.474, 12.347], [2.288, 4.052, 8.05], [7.985, 3.82, 6.482], [8.599, 2.178, 9.436], [8.321, 1.75, 10.936], [4.647, 9.438, 7.521], [2.754, 10.095, 9.58], [0.233, 6.815, 6.267], [1.908, 10.267, 8.239], [6.268, 4.406, 8.725], [8.918, 1.454, 8.039], [4.84, 5.424, 6.118], [2.193, 3.189, 13.361], [10.433, 8.205, 8.516], [0.697, 8.154, 12.759], [6.154, 3.877, 10.222], [7.622, 9.087, 7.796], [9.006, 6.949, 10.499], [4.16, 0.255, 6.668], [5.475, 5.844, 8.692], [9.993, 1.371, 13.201], [4.175, 7.852, 7.274], [10.364, 5.351, 6.906], [8.543, 8.26, 6.743], [1.026, 4.237, 7.049], [9.767, 8.928, 12.979], [3.69, 5.792, 14.4], [4.233, 2.712, 5.524], [7.137, 0.674, 11.13], [5.255, 3.833, 6.139], [8.088, 7.753, 20.472], [6.714, 0.826, 24.485], [7.146, 2.388, 20.416], [6.717, 4.325, 24.495], [1.463, 0.824, 24.486], [0.306, 0.79, 20.901], [2.759, 9.566, 24.117], [3.13, 9.555, 19.516], [6.704, 6.143, 20.408], [9.484, 2.574, 22.726], [8.952, 2.851, 19.598], [5.872, 6.434, 18.583], [8.285, 5.57, 19.223], [9.156, 7.826, 24.538], [6.762, 6.072, 22.534], [4.264, 0.895, 19.262], [0.182, 4.431, 20.864], [6.759, 9.575, 22.528], [9.97, 6.222, 20.191], [2.713, 1.717, 20.103], [5.872, 2.02, 15.839], [3.049, 6.578, 19.44], [6.763, 2.582, 22.532], [6.516, 7.289, 16.186], [1.776, 2.688, 16.718], [1.511, 6.07, 22.534], [2.761, 2.569, 24.12], [6.715, 7.827, 24.487], [6.977, 9.471, 20.445], [9.071, 6.21, 16.421], [8.01, 9.572, 24.112], [4.231, 9.568, 22.726], [0.097, 0.823, 23.012], [8.012, 2.572, 24.116], [5.495, 0.842, 20.907], [8.011, 6.072, 24.119], [2.76, 6.067, 24.121], [0.096, 7.822, 23.013], [3.904, 7.82, 24.544], [4.416, 7.978, 18.978], [3.909, 4.318, 24.546], [1.791, 3.927, 18.489], [5.345, 7.82, 23.016], [0.331, 7.922, 20.909], [4.234, 6.07, 22.733], [9.125, 2.516, 17.611], [1.463, 7.819, 24.489], [0.1, 4.323, 23.016], [3.738, 2.077, 17.507], [1.271, 9.615, 20.36], [9.156, 0.82, 24.537], [9.482, 9.574, 22.72], [3.886, 4.795, 17.076], [3.904, 0.814, 24.539], [1.514, 2.579, 22.533], [5.996, 4.85, 15.998], [7.407, 3.658, 17.448], [0.142, 8.743, 15.914], [10.47, 6.832, 15.323], [5.35, 4.322, 23.02], [0.509, 6.311, 18.615], [0.906, 2.587, 20.113], [0.5, 1.699, 18.285], [4.236, 2.572, 22.732], [1.509, 9.57, 22.53], [9.159, 4.321, 24.54], [5.345, 0.82, 23.014], [5.428, 7.786, 20.839], [7.436, 5.731, 17.305], [1.466, 4.322, 24.494], [5.85, 2.268, 18.807], [9.484, 6.072, 22.73], [5.366, 3.176, 17.095], [9.393, 4.129, 13.003], [2.234, 5.713, 17.981], [7.802, 5.15, 13.066], [1.488, 0.781, 16.096], [8.024, 3.146, 11.679], [6.868, 1.657, 14.262], [9.094, 9.201, 11.511], [5.822, 2.95, 13.152], [8.008, 0.56, 20.268], [10.406, 5.282, 13.955], [0.392, 9.48, 18.594], [10.091, 10.37, 13.721], [7.038, 8.319, 14.521], [1.568, 6.168, 16.25], [6.365, 4.26, 12.086], [4.844, 0.02, 12.065], [4.783, 6.378, 15.883], [5.657, 9.643, 18.859], [10.388, 3.396, 16.441], [3.793, 7.472, 17.07], [0.15, 10.283, 16.933], [2.396, 3.392, 14.921], [8.979, 0.666, 16.793], [6.12, 4.262, 20.818]]}, "structure_after_r2SCAN": {"cell_angstrom": [10.5, 10.5, 30.0], "elements": "O O Si O O Si O Si Si O O O Si O O O O O O O O O O Si O O O O O Si Si O Si Si O O O O Si O O O O Si Si O Si Si Si O O Si Si O Si O O O Si O O O Si O Si O O Si O O O Si O O Hf O O O Hf O Hf O O O O O O Hf O O Hf O O O O O Hf O Hf O Hf O Hf O Hf Hf O Hf Hf Hf O Hf O O Hf O O Hf O Hf O Hf O O O O O O O O Hf Hf O Hf O O O O Hf O Hf O O O Ta Ta Ta O O O Mg O O O O O O Mg O Ta O Ta O O O Ta O O O", "tags": "1011100100000111101111000110011001011110001000101000001011010010000110101212212112111221121111211222112222122221212121221122122111121112222112121111111111111111111111111", "positions_angstrom": [[5.26, 5.826, 12.188], [4.267, 9.809, 9.062], [3.481, 0.802, 12.046], [10.364, 4.472, 11.421], [8.986, 2.454, 13.934], [1.011, 0.326, 7.015], [6.202, 9.382, 7.142], [6.496, 10.25, 12.164], [4.406, 6.244, 7.484], [1.91, 1.123, 5.914], [3.037, 5.492, 7.874], [6.726, 3.792, 5.454], [10.164, 8.204, 6.902], [1.105, 6.401, 10.312], [6.999, 10.402, 13.693], [2.571, 10.175, 12.788], [9.858, 1.446, 11.596], [7.624, 4.59, 7.872], [2.107, 8.996, 10.507], [5.448, 7.785, 14.046], [3.359, 2.211, 12.768], [2.918, 0.96, 10.522], [8.337, 10.475, 8.132], [10.288, 6.881, 9.444], [7.386, 8.302, 9.181], [1.85, 3.984, 9.625], [6.81, 8.71, 11.629], [5.408, 3.419, 7.736], [9.9, 5.67, 8.438], [2.225, 8.741, 12.107], [4.464, 6.839, 13.167], [10.489, 1.35, 7.72], [3.357, 1.663, 6.44], [1.351, 4.869, 10.885], [8.288, 2.269, 6.801], [0.814, 2.681, 13.285], [2.3, 4.554, 12.196], [9.054, 8.17, 13.946], [8.099, 8.334, 10.675], [9.252, 4.658, 5.95], [2.946, 2.609, 7.721], [0.332, 9.541, 6.289], [3.345, 7.626, 12.325], [2.288, 4.052, 8.05], [7.985, 3.82, 6.482], [8.599, 2.178, 9.436], [8.442, 1.897, 10.977], [4.647, 9.438, 7.521], [2.769, 10.151, 9.581], [0.233, 6.815, 6.267], [1.908, 10.267, 8.239], [6.268, 4.406, 8.725], [8.918, 1.454, 8.039], [4.84, 5.424, 6.118], [2.353, 3.344, 13.338], [10.433, 8.205, 8.516], [0.826, 8.273, 12.798], [6.195, 3.906, 10.232], [7.622, 9.087, 7.796], [9.028, 6.995, 10.512], [4.16, 0.255, 6.668], [5.475, 5.844, 8.692], [10.155, 1.544, 13.186], [4.175, 7.852, 7.274], [10.364, 5.351, 6.906], [8.543, 8.26, 6.743], [1.026, 4.237, 7.049], [9.895, 9.077, 12.934], [3.841, 6.059, 14.441], [4.233, 2.712, 5.524], [7.282, 0.814, 11.214], [5.255, 3.833, 6.139], [8.365, 8.228, 20.473], [7.031, 1.312, 24.491], [7.42, 2.866, 20.426], [7.034, 4.811, 24.501], [1.78, 1.31, 24.491], [0.57, 1.251, 20.903], [3.075, 10.052, 24.122], [3.42, 9.988, 19.52], [6.97, 6.613, 20.421], [9.801, 3.06, 22.732], [9.235, 3.31, 19.596], [6.12, 6.855, 18.601], [8.541, 6.024, 19.245], [9.472, 8.312, 24.543], [7.079, 6.558, 22.539], [4.525, 1.326, 19.286], [0.457, 4.911, 20.871], [7.076, 10.061, 22.534], [10.218, 6.706, 20.229], [2.955, 2.126, 20.091], [6.144, 2.34, 15.894], [3.325, 7.007, 19.447], [7.08, 3.068, 22.537], [6.684, 7.614, 16.185], [2.014, 3.056, 16.73], [1.828, 6.556, 22.539], [3.078, 3.055, 24.125], [7.032, 8.313, 24.492], [7.248, 9.942, 20.44], [9.294, 6.636, 16.478], [8.327, 10.058, 24.118], [4.548, 10.054, 22.732], [0.414, 1.309, 23.018], [8.328, 3.058, 24.122], [5.78, 1.314, 20.907], [8.328, 6.558, 24.124], [3.076, 6.553, 24.127], [0.413, 8.308, 23.018], [4.221, 8.306, 24.549], [4.683, 8.412, 18.966], [4.226, 4.804, 24.551], [2.027, 4.342, 18.498], [5.662, 8.306, 23.021], [0.624, 8.404, 20.908], [4.55, 6.556, 22.738], [9.392, 2.872, 17.618], [1.779, 8.305, 24.494], [0.416, 4.809, 23.022], [3.982, 2.468, 17.51], [1.57, 10.094, 20.381], [9.472, 1.306, 24.542], [9.799, 10.06, 22.726], [4.117, 5.174, 17.098], [4.22, 1.3, 24.545], [1.83, 3.065, 22.538], [6.221, 5.19, 16.001], [7.69, 4.051, 17.44], [0.371, 9.075, 15.906], [10.686, 7.146, 15.326], [5.667, 4.808, 23.025], [0.768, 6.756, 18.647], [1.15, 3.052, 20.127], [0.76, 2.118, 18.285], [4.552, 3.058, 22.738], [1.826, 10.056, 22.535], [9.475, 4.807, 24.545], [5.661, 1.306, 23.019], [5.702, 8.262, 20.83], [7.66, 6.11, 17.339], [1.783, 4.808, 24.5], [6.089, 2.741, 18.831], [9.8, 6.558, 22.735], [5.622, 3.548, 17.095], [9.503, 4.316, 13.087], [2.462, 6.138, 18.019], [7.872, 5.262, 13.106], [1.738, 1.139, 16.095], [8.15, 3.313, 11.674], [7.025, 1.8, 14.318], [9.234, 9.284, 11.442], [5.938, 3.03, 13.162], [8.264, 1.033, 20.234], [10.476, 5.514, 14.008], [0.733, 9.894, 18.591], [10.239, 10.525, 13.646], [7.202, 8.538, 14.537], [1.777, 6.502, 16.253], [6.459, 4.343, 12.098], [4.952, 0.15, 12.009], [4.958, 6.694, 15.899], [5.929, 10.081, 18.842], [10.626, 3.75, 16.408], [4.005, 7.847, 17.07], [0.414, 10.624, 16.926], [2.628, 3.631, 14.867], [9.247, 1.015, 16.8], [6.388, 4.735, 20.827]]}, "run_times": ["melt and quench of 2 cells with the learned potential PET-MAD, 64 runs (169 atoms): 2,224 to 4,476 s each on 4 vCPUs (AMD EPYC, Intel Xeon).", "r²SCAN relaxation, 128 runs (169 atoms): 119 to 1,225 s each on 16 vCPUs (AMD EPYC, Intel Xeon).", "HSE06 single point, 4 runs (169 atoms): 440 to 830 s each on 16 vCPUs (AMD EPYC, Intel Xeon)."]}